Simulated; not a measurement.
{"formula": "Cu2In2Te3S", "space_group": "C2", "property": "band gap", "method": {"name": "HSE06, without phonons or spin–orbit coupling, but for the values that name the coupling", "program": "dft", "known_error": "In our tests on 80 compounds of Cu or Ag, HSE06 missed the measured gap by 0.35 eV on average, and was usually too narrow."}, "notes": ["The change that spin–orbit coupling makes to the gap is from HSE06 made self-consistent with it.", "The remaining notes are on the crystal's structure and ground state.", "The ground state's two gaps alone don't show whether spin–orbit coupling has inverted the bands."], "values": {"band_gap_eV": 0.99, "gap_type": "direct", "valence_top_at": "Γ", "conduction_bottom_at": "Γ", "least_direct_gap_eV": 0.99, "band_gap_with_spin_orbit_eV": 0.82, "least_direct_gap_with_spin_orbit_eV": 0.82}, "structure": {"cell": {"a": 13.473, "b": 6.014, "c": 6.04, "beta": 116.6}, "sites": [["Cu", "4c", 0.1131, 0, 0.8351], ["In", "4c", 0.1203, 0.4564, 0.3844], ["Te", "2a", 0, 0.759, 0], ["Te", "4c", 0.2492, 0.7257, 0.7884], ["S", "2b", 0, 0.2036, 0.5]], "relaxed_in": "r²SCAN+rVV10", "starting_structure": "a calculated one from the Open Quantum Materials Database"}, "ground_state": {"method": "r²SCAN+rVV10", "program": "dft", "energy_above_hull_meV_per_atom": 20, "band_gap_eV": 0.43, "band_gap_with_spin_orbit_eV": 0.31, "magnetic_order": "none"}, "run_times": {"this_property": ["HSE06 single point with band energies, 2 runs (8 atoms, bands at 1 k-point): 33 s (75 k-points) and 33 s (48 k-points) on 16 vCPUs (AMD EPYC).", "HSE06 single point, 3 runs (8 atoms): from 32 s (48 k-points) to 2.6 min (75 k-points) on 16 vCPUs, summing to 3.9 min.", "HSE06 single point (8 atoms, 32 k-points): 15 s on 16 vCPUs (Intel Xeon).", "HSE06+SOC single point with band energies (8 atoms, 48 k-points, bands at 1 k-point): 5.6 min on 16 vCPUs (Intel Xeon).", "Together these used 2.9 vCPU-hours."]}}